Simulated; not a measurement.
{"material": "amorphous Al₅₆Hf₄₄ oxynitride with 26% N", "family": "amorphous high-κ oxides", "design": {"base": "Hf", "second": "Al", "second_percent": 56, "third": null, "third_percent": 0, "fourth": null, "fourth_percent": 0, "nitrogen": 26}, "nominal_atomic_percent": {"Al": 22.2, "Hf": 17.45, "N": 15.69, "O": 44.66}, "method": "One cell of this glass, which learned potentials quenched from the melt and DFT then relaxed. One cell's values scatter about the glass's. Springs kept the hot anions from pairing. So fast a quench leaves more disorder than a real glass has, and the composition may really crystallise or unmix. VASP then calculated the cells in r²SCAN+rVV10 at one k-point, without spin. A cell counts as relaxed if no force is over 0.15 eV/Å. A learned potential proposes how the ions follow a strain or a field, and directions in which it slides are pinned. That can leave one cell's modulus a fifth too high. The moduli are Voigt's averages, an upper bound. Neighbours are counted within 1.32 times the cation's usual distance to its three nearest anions, and their means are over the cations. The mean bond length averages each kind of bond's median. The formation energy is from the elements' crystals and molecules, whose runs had their own cutoff and k-meshes, with no correction. The electrons' responses are plain r²SCAN's. The spectrum is of independent electrons on a finer mesh, with the empty bands raised by HSE06's shift. Tauc's line is fitted where α is 30,000 to 200,000 per cm, and no gap is given where it ends well below the cells' lowest transitions. The index is at 633 nm, from ε∞ in a finite field, with that spectrum's dispersion.", "check_against_measurements": {"summary": "Against measurements on dense films and bulk glasses of oxides and oxynitrides, this method's mean error, and its root-mean-square error in a change, were: density 1% low and 5% (45 cases); Young's modulus 18% low and 21% (29 cases); index 1% high and 3% (34 cases); dielectric constant κ 3% low and 37% (76 cases); Tauc gap 13% low and 23% (31 cases, and 1 with no value). Over amorphous materials of all sorts, they were 1% high and 2% for 50 bond lengths, and 1% high and 13% for 53 coordination numbers. No formation energy or thermal conductivity was compared.", "properties": {"density": {"bar": "met", "least_change_taken_as_resolved": "12%"}, "Young's modulus": {"bar": "missed, with an error in a change of 21% (23% among films), against a bar of 11% and 64% for predicting no change", "least_change_taken_as_resolved": "26%"}, "refractive index": {"bar": "missed, with an error in a change of 4.1% among films, against a bar of 3.5% and 19% for predicting no change", "least_change_taken_as_resolved": "7%"}, "dielectric constant κ": {"bar": "missed, with an error in a change of 37% (45% among films), against a bar of 15% and 90% for predicting no change", "least_change_taken_as_resolved": "57%"}, "Tauc gap": {"bar": "missed, with an error in a change of 23%, against a bar of 9% and 39% for predicting no change", "least_change_taken_as_resolved": "26%"}, "mean bond length": {"bar": "missed, with an error in a change of 2.7% among films, against a bar of 2% and 22% for predicting no change", "least_change_taken_as_resolved": "4%"}, "mean coordination number": {"bar": "missed, with an error in a change of 13% (15% among films), against a bar of 10% and 69% for predicting no change", "least_change_taken_as_resolved": "17%"}}}, "atoms_in_the_cell": {"Al": 22, "Hf": 18, "N": 16, "O": 45}, "density_g_per_cm3": 6.616, "youngs_modulus_gpa": 167.21, "mean_coordination": 5.025, "mean_bond_length_angstrom": 1.981, "formation_energy_ev_per_atom": -2.911, "static_dielectric_constant": 13.41, "refractive_index": 2.044, "tauc_gap_ev": 4.562, "bulk_modulus_gpa": 127.235, "shear_modulus_gpa": 65.267, "electronic_dielectric_constant": 4.035, "hse06_gap_between_levels_at_gamma_ev": 4.176, "failures": [], "structure_from_the_learned_potential": {"cubic_cell_side_angstrom": 10.614, "positions_angstrom": {"Al": [[9.677, 0.007, 7.176], [1.319, 6.163, 9.456], [1.21, 8.416, 7.311], [8.326, 6.893, 0.206], [3.519, 8.085, 9.018], [0.187, 8.955, 10.164], [4.222, 2.514, 9.065], [6.676, 3.544, 10.433], [1.138, 7.126, 1.753], [6.194, 4.629, 2.614], [0.168, 5.735, 6.473], [3.653, 5.036, 7.841], [4.157, 2.271, 2.932], [8.775, 7.648, 6.565], [2.15, 0.457, 8.079], [2.07, 1.908, 0.427], [5.835, 0.343, 10.336], [4.352, 1.847, 5.995], [6.316, 3.873, 7.272], [8.855, 10.57, 4.228], [6.52, 8.672, 9.069], [1.51, 0.481, 5.476]], "Hf": [[8.906, 3.528, 4.88], [6.962, 1.082, 7.127], [9.444, 1.342, 10.272], [0.328, 1.565, 2.713], [8.053, 9.425, 1.584], [0.419, 8.43, 4.69], [3.179, 9.64, 1.44], [9.078, 4.656, 8.731], [3.643, 4.771, 0.866], [8.532, 6.669, 3.521], [1.901, 3.76, 4.737], [5.907, 7.275, 6.575], [5.574, 7.318, 1.121], [10.595, 4.495, 1.297], [3.665, 7.057, 3.806], [7.583, 1.772, 2.289], [0.985, 2.964, 7.713], [5.38, 9.916, 3.975]], "N": [[4.599, 8.548, 2.57], [7.791, 4.746, 3.549], [9.365, 5.463, 10.5], [5.181, 2.473, 7.496], [7.668, 3.049, 6.396], [3.207, 3.0, 1.526], [7.508, 7.346, 1.862], [9.007, 1.855, 3.73], [0.143, 3.946, 5.931], [2.465, 1.914, 9.183], [0.318, 2.534, 0.746], [4.682, 5.801, 2.526], [0.598, 1.008, 7.046], [7.14, 10.483, 3.166], [1.676, 5.656, 0.647], [10.114, 8.889, 6.681]], "O": [[1.425, 6.963, 6.337], [5.881, 2.816, 2.689], [0.372, 3.709, 3.181], [2.671, 3.955, 6.844], [7.426, 8.239, 7.58], [7.089, 4.211, 8.863], [9.184, 8.478, 0.076], [6.816, 7.041, 9.89], [3.95, 2.891, 4.602], [5.576, 2.17, 10.205], [3.832, 7.902, 0.107], [8.577, 0.71, 8.406], [4.12, 0.069, 0.138], [9.172, 8.813, 3.537], [0.196, 10.597, 9.646], [9.94, 6.669, 5.054], [0.632, 5.016, 8.321], [2.451, 9.333, 8.34], [5.574, 0.559, 5.599], [6.319, 9.201, 0.27], [5.962, 4.807, 0.788], [2.905, 6.466, 8.595], [8.13, 2.98, 0.668], [3.994, 4.281, 9.438], [1.892, 7.898, 3.189], [10.264, 6.415, 2.354], [2.512, 5.484, 4.167], [4.763, 8.102, 5.207], [1.338, 8.604, 0.823], [1.83, 0.55, 1.616], [8.344, 0.143, 5.914], [4.144, 0.499, 3.019], [0.12, 10.504, 4.298], [9.157, 6.075, 7.318], [5.02, 8.111, 8.18], [7.493, 0.607, 0.481], [9.931, 2.867, 8.882], [6.143, 10.454, 8.655], [3.003, 0.909, 6.519], [1.916, 9.347, 5.676], [0.623, 7.709, 8.988], [5.259, 5.372, 6.997], [1.711, 1.761, 4.23], [9.547, 0.34, 1.622], [7.466, 7.27, 5.289]]}}, "structure_relaxed_by_dft": {"cubic_cell_side_angstrom": 10.604, "positions_angstrom": {"Al": [[9.654, 10.595, 7.167], [1.326, 6.149, 9.451], [1.218, 8.393, 7.292], [8.314, 6.904, 0.189], [3.512, 8.08, 9.019], [0.187, 8.939, 10.141], [4.22, 2.507, 9.059], [6.67, 3.549, 10.417], [1.146, 7.113, 1.751], [6.189, 4.621, 2.597], [0.172, 5.726, 6.467], [3.651, 5.033, 7.841], [4.156, 2.258, 2.935], [8.762, 7.633, 6.551], [2.128, 0.452, 8.091], [2.062, 1.901, 0.434], [5.824, 0.349, 10.334], [4.345, 1.838, 5.998], [6.316, 3.882, 7.249], [8.843, 10.559, 4.222], [6.514, 8.677, 9.062], [1.511, 0.478, 5.48]], "Hf": [[8.928, 3.536, 4.855], [6.951, 1.082, 7.12], [9.438, 1.334, 10.258], [0.339, 1.563, 2.726], [8.038, 9.43, 1.573], [0.422, 8.418, 4.67], [3.168, 9.621, 1.449], [9.074, 4.653, 8.724], [3.64, 4.759, 0.874], [8.519, 6.669, 3.513], [1.919, 3.761, 4.735], [5.896, 7.28, 6.59], [5.575, 7.289, 1.116], [10.535, 4.488, 1.326], [3.663, 7.06, 3.812], [7.59, 1.792, 2.295], [0.983, 2.95, 7.701], [5.381, 9.9, 3.971]], "N": [[4.596, 8.523, 2.572], [7.841, 4.709, 3.452], [9.347, 5.462, 10.495], [5.188, 2.478, 7.487], [7.67, 3.061, 6.365], [3.197, 2.993, 1.538], [7.512, 7.347, 1.849], [9.011, 1.842, 3.743], [0.154, 3.937, 5.935], [2.461, 1.917, 9.181], [0.315, 2.54, 0.753], [4.693, 5.798, 2.545], [0.58, 0.997, 7.042], [7.135, 10.486, 3.163], [1.664, 5.638, 0.651], [10.108, 8.865, 6.676]], "O": [[1.441, 6.945, 6.308], [5.869, 2.816, 2.671], [0.346, 3.695, 3.205], [2.674, 3.964, 6.828], [7.42, 8.254, 7.565], [7.085, 4.197, 8.842], [9.162, 8.493, 0.047], [6.805, 7.04, 9.868], [3.959, 2.884, 4.604], [5.573, 2.174, 10.199], [3.824, 7.874, 0.117], [8.565, 0.71, 8.402], [4.108, 0.061, 0.135], [9.156, 8.804, 3.547], [0.216, 10.591, 9.644], [9.923, 6.654, 5.056], [0.632, 5.002, 8.321], [2.442, 9.318, 8.33], [5.56, 0.544, 5.605], [6.305, 9.196, 0.271], [5.936, 4.814, 0.771], [2.902, 6.465, 8.577], [8.132, 2.988, 0.662], [3.972, 4.27, 9.438], [1.898, 7.912, 3.175], [10.265, 6.425, 2.376], [2.482, 5.475, 4.081], [4.767, 8.099, 5.21], [1.328, 8.593, 0.817], [1.82, 0.545, 1.619], [8.327, 0.139, 5.908], [4.136, 0.484, 3.018], [0.126, 10.488, 4.292], [9.149, 6.071, 7.319], [5.013, 8.125, 8.183], [7.48, 0.62, 0.486], [9.928, 2.858, 8.874], [6.136, 10.46, 8.649], [2.985, 0.929, 6.538], [1.919, 9.335, 5.665], [0.625, 7.69, 8.972], [5.251, 5.377, 7.001], [1.72, 1.76, 4.241], [9.525, 0.362, 1.632], [7.451, 7.229, 5.287]]}}, "run_times": ["melt and quench on the learned potential PET-MAD-S 1.6 (with VASP's single points, to correct its pressure), 6 runs (101 to 103 atoms): 3,340 to 12,921 s each on 4 vCPUs (AMD EPYC).", "r²SCAN+rVV10 relaxation in VASP, 6 runs (101 to 103 atoms): 213 to 438 s each on 16 vCPUs (AMD EPYC, Intel Xeon).", "r²SCAN response to a field in VASP, 4 runs (101 to 103 atoms): 816 to 1,374 s each on 16 vCPUs (AMD EPYC, Intel Xeon).", "r²SCAN+rVV10 force constants in VASP, 4 runs (101 to 103 atoms): 492 to 740 s each on 16 vCPUs (AMD EPYC, Intel Xeon).", "r²SCAN+rVV10 elastic constants in VASP, 6 runs (101 to 103 atoms): 664 to 1,297 s each on 16 vCPUs (AMD EPYC, Intel Xeon).", "HSE06 levels in VASP, 4 runs (101 to 103 atoms): 119 to 224 s each on 16 vCPUs (AMD EPYC, Intel Xeon).", "r²SCAN optical spectrum in VASP, 4 runs (101 to 103 atoms): 470 to 726 s each on 16 vCPUs (AMD EPYC, Intel Xeon)."]}